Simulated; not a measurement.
{"formula": "C12H8Br2O", "space_group": "Ccc2", "property": "effective masses", "method": {"name": "r²SCAN+rVV10 without spin–orbit coupling or phonons, as the bare bands' conductivity masses, averaged over each edge's carriers at 300 K", "program": "The DFT code and BoltzTraP2 26.3.1"}, "notes": ["A carrier's mass is the harmonic mean over directions.", "The distance to the next band is the least at one k-point, among the states within 0.1 eV of the edge.", "A density-of-states mass gives the effective density of states at 300 K, and can lie under the conductivity mass where a band isn't parabolic.", "Coordinates of k are in the reciprocal axes of the conventional cell.", "The remaining notes are on the crystal's structure and ground state.", "In a crystal of molecules, the gap in r²SCAN+rVV10 was typically 35 to 45% narrower than by G₀W₀ in our tests."], "structure": {"cell": {"a": 7.286, "b": 26.495, "c": 5.613}, "sites": [["C", "8d", 0.1581, 0.15, 0], ["C", "8d", 0.1639, 0.198, 0.1001], ["C", "8d", 0.17, 0.3359, 0.437], ["C", "8d", 0.1779, 0.384, 0.3384], ["C", "8d", 0.2367, 0.1096, 0.1193], ["C", "8d", 0.2504, 0.2047, 0.3187], ["H", "8d", 0.0904, 0.1442, 0.8308], ["H", "8d", 0.1042, 0.3298, 0.6077], ["H", "8d", 0.099, 0.2293, 0.0094], ["H", "8d", 0.1176, 0.4157, 0.4313], ["O", "4c", 0.25, 0.25, 0.4397], ["Br", "8d", 0.2263, 0.045, 0.9738]], "relaxed_in": "r²SCAN+rVV10", "starting_structure": "a measured one from the Crystallography Open Database"}, "values": {"electron_mass_mₑ": 3.4, "electron_masses_by_direction_mₑ": {"along a": 2.1, "along c": 3.0, "along b": 13}, "electron_density_of_states_mass_mₑ": 2.8, "effective_density_of_conduction_states_at_300_K_per_cm3": 1.2e+20, "conduction_bottom_at": "Γ", "distance_to_the_next_conduction_band_eV": 0.42, "hole_mass_mₑ": 3.1, "hole_masses_by_direction_mₑ": {"along b": 1.2, "along c": 11, "along a": 13}, "hole_density_of_states_mass_mₑ": 6.9, "effective_density_of_valence_states_at_300_K_per_cm3": 4.5e+20, "valence_top_at": "near k = (0, 0, 0.43)", "distance_to_the_next_valence_band_eV": 0.0}, "ground_state": {"method": "r²SCAN+rVV10", "program": "dft", "energy_above_hull_meV_per_atom": 232, "magnetic_order": "none"}, "notes_on_the_results": {"notes": ["The remaining notes are on the crystal's structure and ground state.", "Its volume ends 8% smaller than in the measured structure from which it began. The calculation leaves out thermal and zero-point expansion."], "on_the_method": {"known_error": "We have no test on crystals of molecules or on bands as narrow as its electrons' and holes', whose masses depend strongly on the functional, and whose real carriers often hop as small polarons."}}, "run_times": {"this_property": ["r²SCAN+rVV10 single point with band energies, 6 runs (46 atoms, 24 k-points): from 7 s (bands at 1 k-point) to 94 s (bands at 251 k-points) on 16 vCPUs, summing to 5.3 min.", "BoltzTraP2, band interpolation and Boltzmann transport (46 atoms, 8 bands, 398 irreducible k-points): 3 s on 4 vCPUs (Intel Xeon).", "Together these used 85 vCPU-minutes."]}}